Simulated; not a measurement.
{"formula": "C19H12F6O", "space_group": "Pc", "property": "electric field gradients and quadrupole couplings", "method": {"name": "r²SCAN+rVV10", "program": "dft", "known_error": "In our tests on 74 crystals, 83 quadrupole couplings of various elements lay typically 10% from the measured ones, and within 25% four times in five, though small ones can be far off."}, "notes": ["The gradients are for atoms at rest. Vzz is the tensor's principal value of largest size. A coupling is the size of eQVzz/h, for the isotope's tabulated quadrupole moment Q (Stone, IAEA, INDC(NDS)-0833, 2021). A site's number counts its element's sites in the structure's order.", "Our tests had no ²H. Where water or a CH₃, NH₃ or NH₄ group turns, a measured coupling is an average, and can be far smaller."], "caution": "The crystal's structure or ground state is in some doubt; see the notes after the results.", "values": {"sites": {"C1": {"Vzz_1e21_V_per_m2": 3.67, "asymmetry": 0.43}, "C2": {"Vzz_1e21_V_per_m2": 2.57, "asymmetry": 0.44}, "C3": {"Vzz_1e21_V_per_m2": 4.36, "asymmetry": 0.18}, "C4": {"Vzz_1e21_V_per_m2": 2.55, "asymmetry": 0.41}, "C5": {"Vzz_1e21_V_per_m2": 3.14, "asymmetry": 0.18}, "C6": {"Vzz_1e21_V_per_m2": 3.92, "asymmetry": 0.38}, "C7": {"Vzz_1e21_V_per_m2": 3.68, "asymmetry": 0.06}, "C8": {"Vzz_1e21_V_per_m2": 2.55, "asymmetry": 0.28}, "C9": {"Vzz_1e21_V_per_m2": 3.27, "asymmetry": 0.11}, "C10": {"Vzz_1e21_V_per_m2": -1.88, "asymmetry": 0.46}, "C11": {"Vzz_1e21_V_per_m2": 3.16, "asymmetry": 0.19}, "C12": {"Vzz_1e21_V_per_m2": -4.2, "asymmetry": 0.07}, "C13": {"Vzz_1e21_V_per_m2": 3.16, "asymmetry": 0.1}, "C14": {"Vzz_1e21_V_per_m2": 3.49, "asymmetry": 0.02}, "C15": {"Vzz_1e21_V_per_m2": 3.12, "asymmetry": 0.2}, "C16": {"Vzz_1e21_V_per_m2": 3.13, "asymmetry": 0.14}, "C17": {"Vzz_1e21_V_per_m2": -1.84, "asymmetry": 0.52}, "C18": {"Vzz_1e21_V_per_m2": 2.64, "asymmetry": 0.26}, "C19": {"Vzz_1e21_V_per_m2": -4.16, "asymmetry": 0.05}, "H1": {"Vzz_1e21_V_per_m2": 2.87, "asymmetry": 0.08, "isotope": "2H", "quadrupole_coupling_size_MHz": 0.198, "highest_NQR_line_MHz": 0.153}, "H2": {"Vzz_1e21_V_per_m2": 2.8, "asymmetry": 0.06, "isotope": "2H", "quadrupole_coupling_size_MHz": 0.194, "highest_NQR_line_MHz": 0.148}, "H3": {"Vzz_1e21_V_per_m2": 2.86, "asymmetry": 0.08, "isotope": "2H", "quadrupole_coupling_size_MHz": 0.198, "highest_NQR_line_MHz": 0.152}, "H4": {"Vzz_1e21_V_per_m2": 2.88, "asymmetry": 0.07, "isotope": "2H", "quadrupole_coupling_size_MHz": 0.199, "highest_NQR_line_MHz": 0.152}, "H5": {"Vzz_1e21_V_per_m2": 2.86, "asymmetry": 0.06, "isotope": "2H", "quadrupole_coupling_size_MHz": 0.197, "highest_NQR_line_MHz": 0.151}, "H6": {"Vzz_1e21_V_per_m2": 2.77, "asymmetry": 0.05, "isotope": "2H", "quadrupole_coupling_size_MHz": 0.192, "highest_NQR_line_MHz": 0.146}, "H7": {"Vzz_1e21_V_per_m2": 2.87, "asymmetry": 0.06, "isotope": "2H", "quadrupole_coupling_size_MHz": 0.198, "highest_NQR_line_MHz": 0.151}, "H8": {"Vzz_1e21_V_per_m2": 2.89, "asymmetry": 0.06, "isotope": "2H", "quadrupole_coupling_size_MHz": 0.2, "highest_NQR_line_MHz": 0.153}, "H9": {"Vzz_1e21_V_per_m2": 2.84, "asymmetry": 0.06, "isotope": "2H", "quadrupole_coupling_size_MHz": 0.196, "highest_NQR_line_MHz": 0.15}, "H10": {"Vzz_1e21_V_per_m2": 2.88, "asymmetry": 0.06, "isotope": "2H", "quadrupole_coupling_size_MHz": 0.199, "highest_NQR_line_MHz": 0.152}, "H11": {"Vzz_1e21_V_per_m2": 2.87, "asymmetry": 0.06, "isotope": "2H", "quadrupole_coupling_size_MHz": 0.198, "highest_NQR_line_MHz": 0.152}, "H12": {"Vzz_1e21_V_per_m2": 2.88, "asymmetry": 0.07, "isotope": "2H", "quadrupole_coupling_size_MHz": 0.199, "highest_NQR_line_MHz": 0.153}, "O": {"Vzz_1e21_V_per_m2": -16.7, "asymmetry": 0.13, "Vzz_axis": "at 90° to its shortest bond (to C)", "isotope": "17O", "quadrupole_coupling_size_MHz": 10.4, "highest_NQR_line_MHz": 3.1}, "F1": {"Vzz_1e21_V_per_m2": 27.1, "asymmetry": 0.07}, "F2": {"Vzz_1e21_V_per_m2": 27.4, "asymmetry": 0.06}, "F3": {"Vzz_1e21_V_per_m2": 27.1, "asymmetry": 0.06}, "F4": {"Vzz_1e21_V_per_m2": 27.1, "asymmetry": 0.04}, "F5": {"Vzz_1e21_V_per_m2": 27.2, "asymmetry": 0.03}, "F6": {"Vzz_1e21_V_per_m2": 27.0, "asymmetry": 0.04}}}, "structure": {"cell": {"a": 10.987, "b": 4.62, "c": 14.941, "beta": 101.11}, "sites": [["C", "2a", 0, 0.0069, 0], ["C", "2a", 0.049, 0.1323, 0.5776], ["C", "2a", 0.15, 0.3441, 0.579], ["C", "2a", 0.1924, 0.4955, 0.6661], ["C", "2a", 0.2664, 0.0964, 0.3234], ["C", "2a", 0.2862, 0.3134, 0.1744], ["C", "2a", 0.3077, 0.0861, 0.8965], ["C", "2a", 0.3341, 0.1361, 0.2537], ["C", "2a", 0.4189, 0.2347, 0.9022], ["C", "2a", 0.4481, -0.0121, 0.2619], ["C", "2a", 0.4892, 0.1947, 0.8353], ["C", "2a", 0.528, 0.0268, 0.1921], ["C", "2a", 0.7124, 0.3568, 0.4674], ["C", "2a", 0.7481, 0.4991, 0.0498], ["C", "2a", 0.7698, 0.4232, 0.3949], ["C", "2a", 0.8408, 0.2916, 0.0597], ["C", "2a", 0.8624, 0.3677, 0.9046], ["C", "2a", 0.9012, 0.2211, 0.9881], ["C", "2a", 0.923, 0.3086, 0.8247], ["H", "2a", 0.0175, 0.0957, 0.6412], ["H", "2a", 0.0402, 0.0488, 0.4414], ["H", "2a", 0.1461, 0.4463, 0.7221], ["H", "2a", 0.1789, 0.208, 0.3195], ["H", "2a", 0.2525, 0.1162, 0.9484], ["H", "2a", 0.328, 0.2893, 0.1146], ["H", "2a", 0.4503, 0.3822, 0.9584], ["H", "2a", 0.5765, 0.3067, 0.8399], ["H", "2a", 0.6402, 0.1934, 0.4593], ["H", "2a", 0.7038, 0.549, 0.1066], ["H", "2a", 0.7427, 0.3119, 0.3304], ["H", "2a", 0.8666, 0.1802, 0.1243], ["O", "2a", 0.1948, 0.3926, 0.5111], ["F", "2a", 0.0447, 0.3772, 0.8425], ["F", "2a", 0.478, 0.0876, 0.61], ["F", "2a", 0.5496, 0.3101, 0.1771], ["F", "2a", 0.6409, 0.0963, 0.7175], ["F", "2a", 0.8714, 0.4589, 0.7501], ["F", "2a", 0.9168, 0.0263, 0.7989]], "relaxed_in": "r²SCAN+rVV10", "starting_structure": "a measured one from the Crystallography Open Database"}, "ground_state": {"method": "r²SCAN+rVV10", "program": "dft", "energy_above_hull_meV_per_atom": 256, "magnetic_order": "none"}, "notes_on_the_results": {"notes": ["Among the atoms of O, Vzz lies along 2 different directions.", "By Löwdin's projections, O's p orbital along the axis of Vzz holds 1.85 electrons, and the two across it 1.45 each on average. These counts move charge from anions to cations, so they compare only between sites with like neighbours, and to about 0.03 electron. In our tests such counts followed large changes of a gradient, but not always those of about 10%.", "The remaining notes are on the crystal's structure and ground state.", "Its volume ends 8% smaller than in the measured structure from which it began. The calculation leaves out thermal and zero-point expansion.", "In our tests on crystals of molecules, so narrow a gap in r²SCAN+rVV10 was typically 25 to 40% narrower than HSE06's, which may itself be too narrow."]}, "run_times": {"this_property": ["r²SCAN+rVV10 single point with electric field gradients (76 atoms, 60 k-points): 45 s on 16 vCPUs (Intel Xeon).", "r²SCAN+rVV10 single point (76 atoms, 60 k-points): 54 s on 16 vCPUs (Intel Xeon).", "Together these used 26 vCPU-minutes."]}}